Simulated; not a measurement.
{"material": "amorphous La₂Si₂O₇", "defect": "S in place of O", "method": "These results are calculated by density functional theory, in the hybrid HSE06 unless a key names another functional. The film is modelled by 6 periodic cells, with no surface, which were chosen from 8 for a low energy, a wide gap and few dangling bonds. First the learned potential PET-MAD-S 1.6 quenched them from the melt at about 70 K/ps, with springs to keep hot anions from pairing. r²SCAN then aged each by keeping whichever of over 100 local disturbances lowered it, and r²SCAN+rVV10 relaxed it to zero stress. Plain r²SCAN then relaxed its atoms once more. Each site is a random O atom of a cell. The film only relaxes about the defect, and isn't melted or annealed with it, so an impurity that was there during growth may be bonded otherwise. Our plane-wave PAW DFT code relaxed each charge at fixed volume and spin, first in r²SCAN (500 eV) from distorted starts and from the neighbouring charges' structures, and then in HSE06 (450 eV) from the best of those, at Γ. Spin–orbit coupling and zero-point motion are left out. Charged cells have Kumagai and Oba's correction, and vertical levels that of Gake et al., both in our own code, with the film's dielectric constants from perturbation theory in r²SCAN, at Γ in one to three of its cells.", "known_error": "In our tests, mostly on vacancies, H and main-group guests in oxides and nitrides, a site's thermodynamic level in HSE06 moved by 0.05 eV in VASP at the same structures (root mean square), by 0.2 in a cell four times as large, and by 0.2 with 60% more starts, which moved a mean of six sites by 0.1. Most hardly moved, and a few by 1 eV or more. Those starts moved HSE06's vertical levels by 0.4 eV, and formation energies in both HSE06 and r²SCAN by 0.2, apart from two sites in Si₃N₄. Where we compared them, HSE06's gaps of such cells lay from about 1.5 eV under measured ones (SiO₂ and AlN) to about 1 over (Nb₂O₅), so whether a level near an edge is in a real film's gap isn't settled.", "check_against_measurements": "In HSE06, eleven vertical levels in amorphous oxides were 0.9 eV from measured absorption, photoemission and detrapping energies (root mean square), which misses our bar of 0.6, though an absorption also has the attraction that these leave out. The error in a change was 1.2 eV, against 2.1 for predicting none. HSE06's thermodynamic levels in two silicate glasses failed against redox potentials in melts: under 80% of pairs were in order, and changes were worse than predicting none. A melt compensates each charge and these cells don't, and the errors follow the defect's charge, by about 1 eV for each unit.", "definitions": "A level is the Fermi level at which two relaxed charges are equal in energy, whatever barrier lies between them. A vertical level keeps the atoms of its first charge, and has no attraction between electron and hole. Each method's edges are its own highest filled and lowest empty levels of the same cell with nothing added. They can be tail states, and they and the film's own traps can lie on the miscoordinated atoms that a fast quench leaves. U is the level at which a charge gains an electron less that at which it loses one. It is given only at sites where every carrier is on or beside the defect, so its mean needn't be the difference of the mean levels. A carrier counts as spread if under about half of it lies in a sphere of 15 atoms' volume. So small a cell can't hold a shallow, hydrogen-like state. A state with no unpaired electron is spin-restricted. Each method has its own state of each charge, which is the lowest that it found, except that one with a spread carrier has to be 0.7 eV lower to count, and one with a carrier trapped elsewhere 0.5 eV. Charges that weren't tried can be lower, as the film itself can trap further carriers. A bond is any contact within 0.45 Å of the covalent radii's sum that no third atom bridges at over 80°. Formation energies have the Fermi level at the method's own valence edge, and exchange atoms with orthorhombic S₈ and O₂ molecules. They leave out what the glass itself gained, where undoing the defect shows a gain. An atom's spin or share is that in its Voronoi cell.", "charges_tried": ["+2", "+1", "0", "−1"], "site": "4 of 6", "place_angstrom": [2.44, 0.51, 9.03], "bonds_of_the_O_that_was_there_in_r2scan": "Si at 1.60, La at 2.51, La at 2.67, La at 2.75 Å", "the_host_cells_atoms_by_number_of_bonds_in_r2scan": {"La": {"7": 9, "8": 11}, "O": {"2": 6, "3": 37, "4": 27}, "Si": {"4": 20}}, "structure_before_relaxing_made_from_the_r2scan_host": {"lattice_angstrom": [[11.594, 0.433, 0.045], [0.423, 11.785, 0.27], [0.039, 0.266, 11.547]], "positions_angstrom": {"La1": [11.69, 1.93, 10.13], "La2": [5.4, 6.69, 3.81], "La3": [5.54, 3.78, 9.03], "La4": [1.68, 7.11, 2.46], "La5": [2.42, 5.55, 10.55], "La6": [10.77, 10.12, 4.49], "La7": [8.14, 5.8, 6.64], "La8": [7.86, 1.91, 0.59], "La9": [6.94, 9.87, 1.71], "La10": [2.31, 8.51, 5.87], "La11": [8.22, 9.17, 9.61], "La12": [11.23, 7.42, 8.13], "La13": [4.3, 11.31, -0.35], "La14": [8.88, 5.69, 10.52], "La15": [5.72, 9.76, 6.34], "La16": [11.24, 1.86, 6.17], "La17": [9.52, 6.13, 2.95], "La18": [7.69, 0.69, 6.08], "La19": [2.5, 3.75, 3.77], "La20": [3.79, 1.37, 6.9], "O21": [11.83, 5.57, 4.06], "O22": [1.17, 5.06, 8.59], "O23": [5.04, 6.18, 0.65], "O24": [7.42, 1.89, 9.53], "O25": [5.51, 12.78, 9.32], "O26": [6.96, 2.61, 4.5], "O27": [6.04, 2.8, 6.89], "O28": [5.96, 5.86, 8.06], "O29": [0.39, 9.15, 11.38], "O30": [3.55, 8.46, 3.29], "O31": [6.94, 7.68, 5.48], "O32": [5.33, 1.5, 0.43], "O33": [8.02, 8.3, 3.1], "O34": [1.81, 0.94, 11.66], "O35": [9.4, 1.95, 4.73], "O36": [0.67, 3.67, 10.91], "O37": [2.05, 1.39, 5.09], "O38": [5.17, 3.83, 1.8], "O39": [0.91, 8.43, 4.11], "O40": [6.08, 4.99, 5.26], "O41": [8.93, 7.01, 8.53], "O42": [1.37, 4.0, 6.07], "O43": [10.89, 7.77, 1.8], "O44": [10.59, 5.49, 6.58], "O45": [0.71, 11.15, 8.43], "O46": [10.34, 11.55, 6.72], "O47": [8.82, 4.54, 4.57], "O48": [3.11, 2.29, 1.72], "O49": [8.54, 3.02, 2.39], "O50": [0.53, 2.5, 1.81], "O51": [6.31, 8.57, 8.31], "O52": [4.29, 7.69, 7.0], "O53": [1.46, 4.9, 1.29], "O54": [5.73, 9.53, 3.85], "O55": [9.49, 2.04, 7.83], "O56": [4.49, 10.74, 1.95], "O57": [4.0, 3.8, 10.99], "O58": [3.32, 5.77, 3.69], "O59": [3.26, 3.56, 8.01], "O60": [9.45, 9.68, 0.51], "O61": [6.91, 4.52, 11.41], "O62": [11.02, 10.83, 2.35], "O63": [8.01, 4.22, 8.55], "O64": [0.96, 11.17, 5.2], "O65": [8.16, 10.04, 5.28], "O66": [7.0, 11.34, 10.95], "O67": [9.53, 3.19, 10.31], "O68": [7.12, 7.39, 10.9], "O69": [3.52, 10.73, 4.56], "O70": [10.12, 7.74, 10.82], "O71": [5.87, 11.94, 6.24], "O72": [5.31, 8.88, 0.04], "O73": [7.66, 11.35, 8.43], "O74": [1.63, 0.33, 2.7], "O75": [1.45, 7.59, 9.46], "O76": [4.32, 2.97, 4.97], "O77": [2.56, 7.76, 11.76], "O78": [3.18, 10.48, 7.41], "O79": [0.26, 9.03, 6.87], "O80": [9.88, 0.77, 11.46], "O81": [1.09, 6.57, 6.18], "O82": [2.54, 9.91, 10.04], "O83": [10.27, 9.83, 8.85], "O84": [8.49, 11.58, 1.96], "O85": [7.05, 5.7, 2.22], "O86": [4.61, 7.21, 9.77], "O87": [10.37, 4.9, 1.03], "O88": [0.79, 2.45, 7.99], "O89": [9.53, 7.72, 5.08], "Si90": [0.27, 3.86, 0.87], "Si91": [10.62, 8.49, 0.39], "Si92": [7.01, 12.23, 9.6], "Si93": [9.93, 11.14, 1.26], "Si94": [1.67, 3.8, 7.73], "Si95": [8.14, 8.49, 4.73], "Si96": [11.13, 10.62, 7.77], "Si97": [1.75, 8.6, 10.66], "Si98": [2.35, 10.9, 8.71], "Si99": [4.25, 9.9, 3.3], "Si100": [8.48, 3.08, 3.99], "Si101": [5.8, 3.42, 5.39], "Si102": [5.27, 7.3, 8.23], "Si103": [6.13, 5.0, 1.11], "Si104": [5.52, 7.63, 11.11], "Si105": [1.83, 0.02, 4.26], "Si106": [8.7, 2.83, 8.96], "Si107": [11.91, 5.7, 5.68], "Si108": [1.73, 1.4, 1.53], "Si109": [4.41, 2.76, 0.8], "S110": [2.44, 0.51, 9.03]}}, "gap_in_hse06_ev": 5.71, "gap_in_r2scan_ev": 4.49, "levels": [{"charges": "+2/+1", "above_valence_edge_in_hse06_ev": 2.43, "below_conduction_edge_in_hse06_ev": 3.28, "above_valence_edge_in_r2scan_ev": 1.49}, {"charges": "+1/0", "above_valence_edge_in_hse06_ev": 1.48, "below_conduction_edge_in_hse06_ev": 4.23, "above_valence_edge_in_r2scan_ev": 0.85}, {"charges": "0/−1", "above_valence_edge_in_hse06_ev": 5.9, "below_conduction_edge_in_hse06_ev": -0.19, "above_valence_edge_in_r2scan_ev": 4.81, "notes_on_hse06": ["Here it lies above the conduction edge, so charge −1 is at best metastable.", "Here the spin changes on the atoms beside the S, and hardly on the S itself."]}, {"charges": "+2/0", "above_valence_edge_in_hse06_ev": 1.96, "below_conduction_edge_in_hse06_ev": 3.76, "above_valence_edge_in_r2scan_ev": 1.17}], "vertical_levels": [{"from_charge": "+2", "to_charge": "+1", "above_valence_edge_in_hse06_ev": 5.28, "below_conduction_edge_in_hse06_ev": 0.44}, {"from_charge": "+1", "to_charge": "+2", "above_valence_edge_in_hse06_ev": -0.31, "below_conduction_edge_in_hse06_ev": 6.02, "notes_on_hse06": ["Here it lies within the valence band."]}, {"from_charge": "+1", "to_charge": "0", "above_valence_edge_in_hse06_ev": 3.3, "below_conduction_edge_in_hse06_ev": 2.42}, {"from_charge": "0", "to_charge": "+1", "above_valence_edge_in_hse06_ev": -0.01, "below_conduction_edge_in_hse06_ev": 5.72, "notes_on_hse06": ["Here it lies within the valence band."]}, {"from_charge": "−1", "to_charge": "0", "above_valence_edge_in_hse06_ev": 2.93, "below_conduction_edge_in_hse06_ev": 2.79}], "u_by_charge_in_hse06_ev": {"+1": -0.94, "0": 4.42}, "states_in_hse06": [{"charge": "+2", "unpaired_electrons": 0, "carriers": "on or beside the defect", "lowest_of_the_charges_tried_at_fermi_levels": "below 1.96 eV", "formation_energy_in_r2scan_ev": 1.76, "correction_included_in_hse06_ev": 0.55, "bonds_of_the_added_S": "O at 1.70, Si at 2.28, La at 3.10 Å", "new_bonds_between_anions": ["O25–S110 at 1.70 Å"], "unpaired_electrons_tried_in_either_method": [0, 2], "starts": {"HSE06": 1, "r²SCAN": 16}, "largest_force_ev_per_angstrom": 0.051, "relaxed_positions_of_atoms_that_moved_over_0.15_angstrom": {"La1": [11.36, 2.08, 9.97], "La3": [5.43, 3.66, 8.61], "La4": [1.54, 7.2, 2.49], "La8": [7.92, 2.05, 0.69], "La9": [6.96, 10.11, 1.55], "La10": [2.45, 8.34, 5.98], "La13": [3.34, 10.2, 0.69], "La15": [5.79, 9.65, 6.66], "La17": [9.49, 5.93, 2.91], "La18": [7.62, 0.54, 5.82], "La19": [2.5, 3.87, 3.47], "La20": [3.78, 1.22, 6.13], "O22": [1.59, 4.94, 8.47], "O23": [5.1, 6.26, 0.9], "O24": [7.17, 1.75, 9.24], "O25": [5.27, 12.38, 8.95], "O26": [6.95, 2.64, 4.22], "O27": [5.96, 2.48, 6.56], "O28": [5.98, 5.84, 8.25], "O30": [3.02, 9.14, 2.65], "O32": [5.6, 1.57, 0.44], "O33": [7.36, 8.39, 3.13], "O34": [1.54, 0.84, 11.32], "O36": [0.59, 3.77, 10.74], "O37": [1.87, 1.64, 4.55], "O38": [4.95, 3.85, 1.7], "O39": [1.0, 8.44, 4.25], "O40": [6.06, 4.92, 5.4], "O43": [10.76, 7.78, 1.89], "O45": [0.92, 11.31, 8.43], "O48": [3.07, 2.22, 1.28], "O49": [8.84, 3.2, 2.44], "O50": [0.5, 2.48, 1.57], "O51": [6.39, 8.48, 8.57], "O52": [4.26, 7.7, 7.37], "O54": [4.64, 8.89, 4.65], "O55": [9.64, 1.98, 8.04], "O56": [4.97, 10.73, 2.55], "O57": [4.17, 3.73, 10.73], "O58": [3.23, 6.01, 3.69], "O59": [3.39, 3.23, 7.53], "O61": [6.98, 4.61, 11.6], "O63": [7.87, 4.05, 8.28], "O64": [0.65, 11.51, 4.81], "O66": [7.09, 11.17, 10.74], "O67": [9.19, 3.19, 10.29], "O68": [7.16, 7.52, 11.08], "O69": [3.22, 10.98, 4.6], "O70": [9.98, 7.78, 10.91], "O71": [5.87, 11.73, 5.79], "O72": [5.22, 8.88, 0.29], "O73": [7.46, 11.2, 8.17], "O74": [1.69, 0.22, 2.26], "O75": [1.34, 7.34, 9.66], "O76": [4.35, 3.01, 4.6], "O77": [2.58, 8.08, 11.84], "O78": [3.36, 10.6, 7.45], "O79": [0.5, 9.09, 6.99], "O82": [2.35, 9.8, 9.94], "O83": [10.44, 9.89, 8.91], "O84": [8.58, 11.71, 2.03], "O85": [6.98, 5.5, 2.49], "O86": [4.64, 7.18, 10.03], "O87": [10.34, 4.95, 0.89], "O88": [0.92, 2.35, 7.9], "O89": [9.42, 7.73, 4.68], "Si90": [0.22, 3.9, 0.72], "Si91": [10.5, 8.5, 0.49], "Si92": [6.88, 12.03, 9.43], "Si94": [1.82, 3.66, 7.55], "Si95": [8.01, 8.51, 4.62], "Si96": [11.29, 10.69, 7.82], "Si97": [1.59, 8.52, 10.67], "Si98": [2.51, 10.9, 8.75], "Si99": [4.04, 9.96, 3.6], "Si101": [5.81, 3.35, 5.17], "Si102": [5.31, 7.27, 8.51], "Si103": [6.08, 4.97, 1.27], "Si104": [5.57, 7.65, 11.33], "Si105": [1.58, 0.2, 3.88], "Si106": [8.52, 2.72, 8.88], "Si108": [1.65, 1.4, 1.14], "Si109": [4.5, 2.7, 0.58], "S110": [3.41, 0.62, 9.58]}}, {"charge": "+1", "unpaired_electrons": 1, "carriers": "on or beside the defect", "formation_energy_in_r2scan_ev": 3.25, "correction_included_in_hse06_ev": 0.17, "bonds_of_the_added_S": "Si at 2.13, La at 3.09 Å", "atoms_with_most_spin": [{"atom": "S110", "spin": 0.6}, {"atom": "O25", "spin": 0.21, "from_the_added_atom_angstrom": 2.3, "bonds": "Si at 1.62, La at 2.60, La at 2.60 Å"}], "unpaired_electrons_tried_in_either_method": [1], "starts": {"HSE06": 1, "r²SCAN": 18}, "largest_force_ev_per_angstrom": 0.037, "relaxed_positions_of_atoms_that_moved_over_0.15_angstrom": {"La1": [11.49, 2.03, 10.01], "La3": [5.53, 3.55, 8.79], "La4": [1.55, 7.18, 2.48], "La5": [2.52, 5.36, 10.51], "La8": [7.98, 2.06, 0.67], "La9": [6.9, 10.24, 1.51], "La10": [2.43, 8.4, 5.97], "La13": [3.28, 10.19, 0.63], "La15": [5.77, 9.64, 6.6], "La17": [9.51, 5.93, 2.9], "La18": [7.6, 0.56, 5.84], "La19": [2.52, 3.85, 3.57], "La20": [3.83, 1.3, 6.43], "O22": [1.37, 4.94, 8.52], "O23": [5.06, 6.22, 0.84], "O24": [7.42, 1.76, 9.41], "O25": [5.56, 12.78, 8.93], "O26": [6.93, 2.65, 4.21], "O27": [6.05, 2.61, 6.61], "O28": [5.96, 5.78, 8.22], "O29": [0.25, 9.1, 11.43], "O30": [2.99, 9.13, 2.61], "O32": [5.64, 1.52, 0.56], "O33": [7.29, 8.48, 3.07], "O34": [1.43, 0.82, 11.59], "O37": [1.92, 1.56, 4.82], "O39": [0.99, 8.43, 4.24], "O43": [10.76, 7.78, 1.88], "O48": [3.1, 2.18, 1.43], "O49": [8.84, 3.2, 2.45], "O51": [6.37, 8.44, 8.49], "O52": [4.25, 7.66, 7.31], "O54": [4.66, 8.85, 4.57], "O55": [9.76, 2.03, 8.08], "O56": [4.9, 10.76, 2.51], "O57": [4.16, 3.65, 10.84], "O58": [3.25, 5.98, 3.66], "O59": [3.39, 3.43, 7.69], "O63": [7.97, 4.09, 8.4], "O64": [0.68, 11.44, 4.96], "O65": [8.1, 10.07, 5.13], "O66": [7.08, 11.2, 10.73], "O67": [9.38, 3.27, 10.35], "O68": [7.11, 7.49, 11.02], "O69": [3.24, 10.86, 4.68], "O70": [9.9, 7.79, 10.93], "O71": [5.83, 11.77, 5.92], "O72": [5.19, 8.87, 0.26], "O73": [7.57, 11.22, 8.21], "O74": [1.7, 0.27, 2.48], "O75": [1.24, 7.23, 9.75], "O76": [4.33, 2.99, 4.71], "O77": [2.56, 8.09, 11.84], "O82": [2.27, 9.69, 9.86], "O84": [8.6, 11.74, 2.04], "O85": [7.05, 5.56, 2.34], "O86": [4.6, 7.18, 9.97], "O88": [0.97, 2.34, 7.89], "O89": [9.41, 7.82, 4.55], "Si91": [10.46, 8.51, 0.5], "Si92": [6.96, 12.12, 9.42], "Si94": [1.79, 3.71, 7.58], "Si95": [7.97, 8.55, 4.54], "Si97": [1.53, 8.47, 10.68], "Si99": [4.01, 9.93, 3.57], "Si101": [5.82, 3.39, 5.19], "Si102": [5.29, 7.22, 8.45], "Si104": [5.53, 7.64, 11.28], "Si105": [1.63, 0.16, 4.09], "Si108": [1.65, 1.42, 1.36], "Si109": [4.52, 2.65, 0.69], "S110": [3.0, 0.6, 9.49]}}, {"charge": "0", "unpaired_electrons": 0, "lowest_of_the_charges_tried_at_fermi_levels": "above 1.96 eV", "formation_energy_in_r2scan_ev": 4.1, "bonds_of_the_added_S": "Si at 2.04, La at 2.94, La at 2.98, La at 3.01 Å", "unpaired_electrons_tried_in_either_method": [0], "starts": {"HSE06": 1, "r²SCAN": 12}, "largest_force_ev_per_angstrom": 0.017, "relaxed_positions_of_atoms_that_moved_over_0.15_angstrom": {"La3": [5.64, 3.58, 8.96], "La4": [1.53, 7.22, 2.39], "La5": [2.56, 5.35, 10.49], "La8": [8.05, 2.11, 0.73], "La9": [6.88, 10.35, 1.55], "La10": [2.38, 8.31, 5.93], "La13": [3.32, 10.2, 0.4], "La15": [5.59, 9.6, 6.42], "La17": [9.53, 5.9, 2.93], "La18": [7.58, 0.54, 5.92], "La19": [2.52, 3.88, 3.66], "La20": [3.89, 1.37, 6.74], "O22": [1.34, 5.03, 8.52], "O24": [7.59, 1.83, 9.68], "O25": [5.77, 13.01, 9.07], "O26": [6.92, 2.65, 4.25], "O27": [6.08, 2.72, 6.67], "O28": [6.04, 5.82, 8.2], "O29": [0.25, 9.06, 11.58], "O30": [2.78, 9.3, 2.43], "O32": [5.69, 1.52, 0.68], "O33": [7.3, 8.5, 3.03], "O34": [1.51, 0.81, 11.84], "O35": [9.29, 2.02, 4.95], "O36": [0.83, 3.64, 10.92], "O37": [1.95, 1.4, 5.27], "O43": [10.69, 7.81, 1.98], "O45": [0.7, 11.19, 8.26], "O46": [10.2, 11.43, 6.74], "O47": [8.72, 4.6, 4.72], "O48": [3.17, 2.25, 1.58], "O49": [8.89, 3.23, 2.54], "O50": [0.63, 2.67, 1.88], "O52": [4.23, 7.54, 7.21], "O53": [1.54, 5.01, 1.2], "O54": [4.54, 8.74, 4.33], "O55": [9.83, 1.97, 8.23], "O56": [4.8, 10.77, 2.43], "O57": [4.2, 3.65, 10.95], "O58": [3.22, 5.99, 3.61], "O59": [3.38, 3.53, 7.88], "O60": [9.39, 9.86, 0.7], "O63": [8.08, 4.09, 8.46], "O64": [0.69, 11.35, 5.1], "O65": [7.98, 10.07, 5.13], "O66": [7.09, 11.23, 10.81], "O67": [9.54, 3.36, 10.45], "O69": [3.25, 10.76, 4.69], "O70": [9.78, 7.87, 11.04], "O71": [5.8, 11.77, 6.1], "O72": [5.24, 8.85, 0.22], "O74": [1.71, 0.53, 2.81], "O75": [1.0, 7.09, 9.94], "O76": [4.3, 2.98, 4.8], "O77": [2.61, 8.06, 11.75], "O78": [3.11, 10.25, 7.34], "O80": [9.98, 0.87, 11.6], "O82": [2.07, 9.54, 9.74], "O84": [8.61, 11.81, 2.13], "O87": [10.48, 4.99, 0.92], "O89": [9.35, 7.81, 4.62], "Si91": [10.4, 8.55, 0.59], "Si93": [10.0, 11.28, 1.41], "Si95": [7.92, 8.55, 4.53], "Si97": [1.44, 8.4, 10.71], "Si98": [2.27, 10.71, 8.61], "Si99": [3.87, 9.91, 3.43], "Si101": [5.8, 3.41, 5.22], "Si102": [5.3, 7.23, 8.37], "Si105": [1.67, 0.11, 4.35], "Si106": [8.81, 2.81, 9.1], "Si109": [4.58, 2.66, 0.8], "S110": [2.76, 0.45, 9.34]}}, {"charge": "−1", "unpaired_electrons": 1, "carriers": "on or beside the defect", "formation_energy_in_r2scan_ev": 8.9, "correction_included_in_hse06_ev": 0.05, "bonds_of_the_added_S": "Si at 2.13, La at 2.79, La at 2.80, La at 2.82 Å", "atoms_with_most_spin": [{"atom": "Si98", "spin": 0.44, "from_the_added_atom_angstrom": 2.1, "bonds": "O at 1.68, O at 1.74, O at 1.79, S at 2.13 Å"}, {"atom": "La10", "spin": 0.12, "from_the_added_atom_angstrom": 5.1, "bonds": "O at 2.26, O at 2.32, O at 2.37, O at 2.43, O at 2.70, O at 2.86, O at 2.96, O at 3.09 Å"}, {"atom": "O78", "spin": 0.12, "from_the_added_atom_angstrom": 2.8, "bonds": "Si at 1.68, La at 2.56, La at 2.70, La at 2.71 Å"}], "other_minima": [{"uncorrected_energy_over_this_in_hse06_ev": -0.44, "unpaired_electrons": 1, "carriers": "some trapped elsewhere in the film"}], "unpaired_electrons_tried_in_either_method": [1], "starts": {"HSE06": 2, "r²SCAN": 16}, "largest_force_ev_per_angstrom": 0.014, "relaxed_positions_of_atoms_that_moved_over_0.15_angstrom": {"La1": [11.57, 2.03, 10.21], "La10": [2.29, 8.6, 6.02], "La16": [11.31, 1.78, 6.35], "La20": [3.94, 1.32, 6.67], "O22": [1.39, 5.16, 8.57], "O35": [9.51, 2.06, 4.86], "O39": [1.04, 8.54, 4.14], "O49": [8.68, 3.01, 2.44], "O55": [9.53, 1.99, 7.99], "O59": [3.26, 3.46, 7.86], "O62": [10.92, 10.95, 2.43], "O67": [9.43, 3.28, 10.38], "O70": [10.01, 7.8, 10.95], "O71": [6.04, 11.91, 6.04], "O75": [1.37, 7.56, 9.62], "O76": [4.4, 2.98, 4.82], "O78": [3.58, 10.55, 7.38], "O79": [0.07, 8.93, 6.78], "O88": [0.57, 2.71, 8.05], "O89": [9.56, 7.73, 4.93], "Si98": [2.35, 10.58, 8.51], "S110": [2.36, 0.77, 8.91]}}]}